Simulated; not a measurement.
{"formula": "SrAu2O4", "space_group": "I4_1/a", "property": "large polarons", "method": {"name": "r²SCAN, by Fröhlich's model and Feynman's solution of it, from the band masses, the Born charges and the vibrations at Γ", "program": "dft", "known_error": "In our tests on six simple semiconductors and halides, the electrons' coupling lay within 20% of the value that follows from measurements in five (listed by Devreese, arXiv:cond-mat/0004497) and was half of it in CuCl (whose measured phonon we took from memory), and holes, edges of d or f bands and compounds of Pb, Bi or Po weren't tested."}, "notes": ["Spin–orbit coupling is left out. Where an edge is made of the levels of Au, other than s levels, it can change that carrier's mass severalfold, and the other values change with the mass.", "Masses are in electron masses, at the polar phonons' energy from each band edge, and α is the Fröhlich coupling. The model leaves out short-range forces, which can trap a carrier whatever its α.", "Here k is in the reciprocal vectors of the cell that is given.", "The remaining notes are on the crystal's structure and ground state.", "In our tests on compounds of Rh, Ir, Pd, Pt or Au with oxygen or a halogen, the gap in r²SCAN was typically 30 to 50% narrower than HSE06's, which may itself be too wide.", "With spin–orbit coupling a gap in r²SCAN is usually too narrow, so it needn't be nearer the real one than the gap without."], "caution": "Some of these results are doubtful; see the notes after them.", "structure": {"origin_choice": 2, "cell": {"a": 6.212, "c": 10.189}, "sites": [["Sr", "4a", 0, 0.25, 0.125], ["Au", "8d", 0, 0, 0.5], ["O", "16f", 0.151, 0.4692, 0.3269]], "relaxed_in": "r²SCAN", "starting_structure": "a measured one from the Crystallography Open Database"}, "values": {"electron_frohlich_coupling": 1.97, "electron_polaron_binding_meV": 79, "electron_polaron_mass_m_e": 4.1, "hole_frohlich_coupling": null, "hole_polaron_binding_meV": null, "hole_polaron_mass_m_e": null, "mean_longitudinal_polar_phonon_meV": 39}, "ground_state": {"method": "r²SCAN", "program": "dft", "energy_above_hull_meV_per_atom": 0, "magnetic_order": "none"}, "notes_on_the_results": {"notes": ["ε∞ is 5.84 and ε₀ is 9.56, and 1/ε∞ − 1/ε₀, as a mean over directions, is 0.0675. The longitudinal polar modes that screen most lie between 17 and 83 meV. One mean stands for them only roughly.", "Electrons, at a point near k = (0, 0, 0.41): the conductivity mass is 2.8, and α uses ⟨√m⟩² = 2.2. Summed over the polar modes, α is 1.97, and with a mean phonon of 39 meV the length √(ħ/2mω) is 6.7 Å. The polaron is bound by 78.5 meV, and its mass is 4.1. At 0.27 Å⁻¹ from this edge the band is still within 0.03 eV of it, where even the heaviest fitted mass would put it 0.09 eV away. So the band is flatter along that way than the model takes it to be, or has another valley there, and these carriers' values are rough.", "Holes, at the zone-boundary point k = (0.5, 0, 0.5): the conductivity mass is 4.9, and α uses ⟨√m⟩² = 5.2. Summed over the polar modes, α is 3.06, and with a mean phonon of 39 meV the length √(ħ/2mω) is 4.4 Å. The polaron is bound by 124 meV, and its mass is 12. With the band's anisotropy, the coupling adds to the polaron's mass, to first order, as α = 4.23 would in a round band. By direction and band, the masses run from about 1.6 to 23 or more, so one mass stands for them only roughly. So heavy a carrier, with so short a length, may really be a small polaron, which this model doesn't describe. Many carriers would lie further from the edge than the band was followed, so the conductivity mass and the polaron's mass are rough. The band is no ellipsoid, and by a rough estimate its warping could change the polaron's mass by over a fifth. None of these numbers for the holes counts as a value, since in r²SCAN another valley at a point near k = (0.38, 0.31, 0), or a flat stretch of the band, lies within 0.05 eV of their edge, and the model leaves that out.", "Each band within 0.12 eV of an edge is calculated out to 0.4 Å⁻¹ from it, and interpolated smoothly between the calculated directions. The conductivity mass is from the carriers' mean squared speed in those bands, by Boltzmann's weights. Their kT is set to two fifths of the phonons' energy, so that a parabolic band's current would be carried at that energy.", "For the coupling and the range of masses, a band is taken as a parabola in each direction, which understates α and the polaron's mass where it flattens further out. Where it doesn't reach the phonons' energy, the parabola is fitted where it comes nearest to that, and is rough. In the coupling, a split-off band counts by its Boltzmann factor at 300 K, or is left out if it's over 0.04 eV away and flat in some direction. A polaron's mass is the conductivity mass times the factor that Feynman's whole solution gives for the ellipsoid that best fits its band."]}, "run_times": {"this_property": ["r²SCAN DFPT Γ-point phonons, permittivity and Born charges with their ground state (14 atoms, 75 k-points, 144-point k-mesh for the field's response in a reduced basis): 4.6 min on 16 vCPUs (AMD EPYC).", "r²SCAN single point with band energies, 2 runs (14 atoms, 4×4×4 k-mesh): 6 s (bands at 98 k-points) and 8 s (bands at 189 k-points) on 16 vCPUs (AMD EPYC).", "r²SCAN single point with band energies, 2 runs (14 atoms, 4×4×4 k-mesh): 6 s (bands at 16 k-points) and 6 s (bands at 20 k-points) on 4 vCPUs (AMD EPYC).", "Together these used 78 vCPU-minutes."]}}